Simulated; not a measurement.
{"formula": "InSbS3", "space_group": "Pnma", "property": "infrared spectrum", "method": {"name": "r²SCAN+rVV10, from the harmonic vibrations at Γ and the Born charges, with the response to a field in r²SCAN", "program": "dft", "known_error": "In our tests of r²SCAN on 200 measured infrared and Raman lines of 41 crystals, half of the frequencies were within 1.6% and nine in ten within 7%, soft ones worst, but no intensity was compared with a measurement."}, "notes": ["By symmetry, the optical modes are 10Ag + 5B1g + 10B2g + 5B3g, seen in Raman spectra alone; 9B1u + 4B2u + 9B3u, seen in infrared spectra alone; and 5Au, seen in neither.", "The lines are at their harmonic, transverse frequencies. Stability away from Γ wasn't calculated. Only some are described one by one, mostly the strongest. Intensities are areas, averaged over directions and for a mole of the formula as it's written. A relative one has the largest as 100. Brackets give the direction of the field that is absorbed. Only the main shares of the kinetic energy are given. A line with no motion named may still stretch bonds.", "The values leave out spin–orbit coupling.", "The remaining notes are on the crystal's structure and ground state.", "The gap in r²SCAN+rVV10 is typically 20 to 30% too narrow, by our tests."], "caution": "The crystal's structure or ground state is in some doubt; see the notes after the results.", "values": {"infrared_active_lines": 22, "strongest_line_cm-1": 144, "its_intensity_km_per_mol": 705, "total_intensity_km_per_mol": 2711, "highest_polar_longitudinal_frequency_cm-1": 324, "lines": [{"frequency_cm-1": 31, "symmetry": "B1u (∥ c)", "relative_intensity": 0, "raman_active": false, "kinetic_energy": "Sb 39%, In 34%, S 27%"}, {"frequency_cm-1": 50, "symmetry": "B1u (∥ c)", "relative_intensity": 19, "raman_active": false, "kinetic_energy": "Sb 48%, In 32%, S 20%"}, {"frequency_cm-1": 144, "symmetry": "B2u (∥ b)", "relative_intensity": 100, "raman_active": false, "kinetic_energy": "S 84%", "motion": "stretches In–S"}, {"frequency_cm-1": 190, "symmetry": "B3u (∥ a)", "relative_intensity": 44, "raman_active": false, "kinetic_energy": "S 88%", "motion": "stretches In–S"}, {"frequency_cm-1": 212, "symmetry": "B2u (∥ b)", "relative_intensity": 69, "raman_active": false, "kinetic_energy": "S 85%", "motion": "stretches In–S"}, {"frequency_cm-1": 214, "symmetry": "B3u (∥ a)", "relative_intensity": 24, "raman_active": false, "kinetic_energy": "S 85%", "motion": "stretches In–S"}, {"frequency_cm-1": 242, "symmetry": "B3u (∥ a)", "relative_intensity": 17, "raman_active": false, "kinetic_energy": "S 84%", "motion": "stretches In–S"}, {"frequency_cm-1": 243, "symmetry": "B1u (∥ c)", "relative_intensity": 54, "raman_active": false, "kinetic_energy": "S 70%, In 29%", "motion": "stretches In–S"}, {"frequency_cm-1": 267, "symmetry": "B1u (∥ c)", "relative_intensity": 45, "raman_active": false, "kinetic_energy": "S 87%", "motion": "stretches Sb–S"}, {"frequency_cm-1": 323, "symmetry": "B3u (∥ a)", "relative_intensity": 0, "raman_active": false, "kinetic_energy": "S 80%", "motion": "stretches Sb–S and In–S"}], "all_absorbing_lines_cm-1": [31, 38, 50, 74, 74, 125, 127, 144, 178, 190, 212, 214, 241, 242, 243, 262, 267, 283, 285, 307, 319, 323], "their_relative_intensities": [0, 0, 19, 0, 1, 5, 1, 100, 0, 44, 69, 24, 1, 17, 54, 1, 45, 1, 0, 4, 0, 0]}, "structure": {"cell": {"a": 9.325, "b": 3.824, "c": 13.277}, "sites": [["In", "4c", 0.1526, 0.25, 0.0438], ["Sb", "4c", 0.0268, 0.25, 0.6505], ["S", "4c", 0.001, 0.25, 0.8833], ["S", "4c", 0.1587, 0.25, 0.484], ["S", "4c", 0.3095, 0.25, 0.2082]], "relaxed_in": "r²SCAN+rVV10", "starting_structure": "a calculated one from the Materials Project"}, "ground_state": {"method": "r²SCAN+rVV10", "program": "dft", "energy_above_hull_meV_per_atom": 0, "magnetic_order": "none"}, "notes_on_the_results": {"notes": ["The Born charges, as means over directions and each element's atoms, are 3.64 for In, 4.00 for Sb and −2.55 for S.", "The remaining notes are on the crystal's structure and ground state.", "Learned potentials relaxed some other structures of this formula and put them higher, and DFT didn't calculate them, so one may still be lower."]}, "run_times": {"this_property": ["r²SCAN+rVV10 finite-difference Γ-point phonons with their ground state (20 atoms, 36 k-points): 6.7 min on 16 vCPUs (AMD EPYC).", "r²SCAN DFPT permittivity and Born charges with their ground state (20 atoms, 36 k-points, 336-point k-mesh for the field's response in a reduced basis): 6.6 min on 16 vCPUs (AMD EPYC).", "Together these used 3.5 vCPU-hours."]}}